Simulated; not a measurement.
{"material": "P4/nmm TaMoN(001) on I4/mcm Fe₂B(001)", "family": "joints between two conductors", "design": {"substrate": "Fe2B", "film": "TaMoN", "fit": 1}, "method": "One abrupt interface between two stoichiometric slabs in vacuum, at 0 K, with the film strained to the substrate. Indices are on the axes of each space group's standard setting. Each crystal was relaxed beforehand in r²SCAN+rVV10 in VASP. The learned potential PET-MAD ranked its faces and endings, and with D3 chose the arrangement, and but for magnetic metals and some other magnets set the film's thinning and inner displacements and each slab's far face, which DFT holds as they are. r²SCAN+rVV10 in our DFT code (PAW, 480 eV, dipole correction) relaxed up to 6 Å on each side of the interface, and the same atoms of each slab alone, for up to three pairs of endings. The values are those of the pair with the highest work of separation less the cost of its two cuts, which is the potential's less what the bare slabs gain in DFT.", "check_against_measurements": {"summary": "The works were compared with published values for 30 pairs. The 6 pairs of solid elements, whose values rest on estimated surface energies, were 0.27 J/m² off (root mean square), but the 24 of a metal on a carbide, nitride or boride, mostly measured as liquid drops and then raised by 28% (the median by which the solid metals' calculated surface energies exceed their liquids' measured surface tensions), were 1.3 J/m² too high on average, and their differences hardly beat predicting none (1.15 against 1.26 J/m²). The work functions of 41 faces, nearly all of elements, were 0.31 eV off, and 0.11 eV too low on average. Works between other compounds, and the distance, are unchecked. About a fifth of the library was added after this comparison: most of its magnets, ordered alloys and semimetals, every crystal of over 24 atoms, and those with Pr, Nd or a noble gas.", "properties": {"work of separation": {"bar": "missed, with an error in a change of 1.18 J/m², against a bar of 0.45 and 1.44 for predicting no change", "least_change_taken_as_resolved": "1.45 J/m²"}, "contact potential": {"bar": "missed, with an error in a change of 0.41 eV, against a bar of 0.30 and 0.82 for predicting no change", "least_change_taken_as_resolved": "0.45 eV"}}}, "warnings": ["Nothing tests how far the two crystals would react in time, or whether this interface could be grown. Other faces, endings or oxygen contents can give very different values."], "substrate": {"formula": "Fe2B", "space_group": "I4/mcm", "lattice_lengths_A": [5.081, 5.081, 4.226], "face": "(001)", "cells_in_the_ending": 1, "outer_planes_before_relaxing": "B, Fe₄ at 1.1 Å, B₂ at 2.1 Å (the cut goes through a plane of B₂, and leaves it partly filled, with B)", "on_the_relaxed_bare_face": "each element's outermost atom lies at a depth of 0.0 Å for B and 0.7 Å for Fe", "bare_work_function_eV": 5.28}, "film": {"formula": "TaMoN", "space_group": "P4/nmm", "lattice_lengths_A": [3.072, 3.072, 7.81], "face": "(001)", "cells_in_the_ending": 1, "outer_planes_before_relaxing": "N, Ta at 0.3 Å, Mo at 2.2 Å", "on_the_relaxed_bare_face": "each element's outermost atom lies at a depth of 0.0 Å for N, 0.4 Å for Ta and 2.2 Å for Mo", "note": "The lattice lengths are the unstrained crystal's, and the bare levels the strained film's.", "bare_work_function_eV": 3.02}, "fit": "5 cells of TaMoN(001) on 2 of Fe₂B(001), with [2-10] along [1-10], in 51.6 Å² and 132 atoms; the film is strained by +4.6% and +4.6% in the plane and −2.6% along its normal", "values": {"work_of_separation_J_per_m2": 2.5, "shortest_distance_across_A": 1.51, "contact_potential_eV": -2.26}, "standard_errors": {}, "definitions": {"work_of_separation_J_per_m2": "The energy to part the interface into two relaxed slabs, with the film still strained.", "shortest_distance_across_A": "The shortest distance between an atom of the substrate and one of the film.", "contact_potential_eV": "The film's work function less the substrate's, on the bare faces that join."}, "search": ["the learned potential PET-MAD, with D3's dispersion, relaxed 32 placings of 3 pairs of endings, and has a work of separation of 2.89 J/m² for this one", "Fe₂B ends, before relaxing and in one cell of its face, in B, Fe₄ at 1.1 Å, B₂ at 2.1 Å (the cut goes through a plane of B₂, and leaves it partly filled, with B)", "TaMoN ends, before relaxing and in one cell of its face, in N, Ta at 0.3 Å, Mo at 2.2 Å", "the potential has no spin, and was given Cr in place of Fe", "in the search, ferromagnetic Fe₂B kept its bulk's structure throughout"], "other_endings": ["in the same DFT with Fe₂B ending in Fe₄, B₂ at 1.1 Å, Fe₄ at 2.1 Å, which ranks 0.10 J/m² behind: contact potential −1.75 eV and work of separation 2.81 J/m², with a bare work function of 4.76 eV for Fe₂B and N–Fe nearest across (its joined cell's furthest atom, of Fe, moved 0.16 Å)"], "bonding": "shortest distance across 1.51 Å (N–B, the film's atom first); contacts within 1.17 times their covalent radii and 0.7 Å of both atoms' shortest: N–B 3.9 per nm² at 1.51–1.55 Å, N–Fe 3.9 per nm² at 2.10–2.36 Å, Ta–Fe 17.4 per nm² at 2.63–3.18 Å", "structure": {"cell_A": [[5.081, 5.081, 0.0], [-5.081, 5.081, 0.0], [0.0, 0.0, 40.32]], "symbols": "B Fe Fe Fe Fe B B Fe Fe Fe Fe B B Fe Fe Fe Fe B B Fe Fe Fe Fe B B Fe Fe Fe Fe B B Fe Fe Fe Fe B B Fe Fe Fe Fe B B Fe Fe Fe Fe B B Fe Fe Fe Fe B B Fe Fe Fe Fe B B Fe Fe Fe Fe B B Fe Fe Fe Fe B N Ta Mo Mo Ta N N Ta Mo Mo Ta N N Ta Mo Mo Ta N N Ta Mo Mo Ta N N Ta Mo Mo Ta N N Ta Mo Mo Ta N N Ta Mo Mo Ta N N Ta Mo Mo Ta N N Ta Mo Mo Ta N N Ta Mo Mo Ta N", "substrate_atoms": 72, "positions_from_the_learned_potential_A": [[0.0, 0.0, 6.6], [-0.85, 8.47, 7.65], [0.85, 1.69, 7.65], [1.69, 4.23, 7.65], [-1.69, 5.93, 7.65], [2.54, 2.54, 8.71], [0.0, 0.0, 8.71], [-3.39, 5.93, 9.77], [3.39, 4.23, 9.77], [-0.85, 6.77, 9.77], [0.85, 3.39, 9.77], [0.0, 5.08, 10.82], [2.54, 2.54, 10.82], [-0.85, 8.47, 11.88], [0.85, 1.69, 11.88], [1.69, 4.23, 11.88], [-1.69, 5.93, 11.88], [2.54, 2.54, 12.93], [0.0, 5.08, 12.93], [-3.39, 5.93, 13.99], [3.39, 4.23, 13.99], [-0.85, 6.77, 13.99], [0.85, 3.39, 13.99], [-0.0, 5.08, 15.05], [2.54, 2.54, 15.05], [-0.85, 8.47, 16.1], [0.85, 1.69, 16.1], [1.69, 4.23, 16.1], [-1.69, 5.93, 16.1], [-2.54, 7.62, 17.16], [-0.0, 5.08, 17.16], [-3.39, 5.93, 18.22], [3.39, 4.23, 18.22], [-0.85, 6.77, 18.22], [0.85, 3.39, 18.22], [-2.54, 7.62, 19.27], [-0.0, 5.08, 6.6], [-0.85, 3.39, 7.65], [0.85, 6.77, 7.65], [-3.39, 4.23, 7.65], [3.39, 5.93, 7.65], [2.54, 7.62, 8.71], [-0.0, 5.08, 8.71], [1.69, 5.93, 9.77], [-1.69, 4.23, 9.77], [-0.85, 1.69, 9.77], [0.85, 8.47, 9.77], [-0.0, 10.16, 10.82], [2.54, 7.62, 10.82], [-0.85, 3.39, 11.88], [0.85, 6.77, 11.88], [-3.39, 4.23, 11.88], [3.39, 5.93, 11.88], [2.54, 7.62, 12.93], [-0.0, 10.16, 12.93], [1.69, 5.93, 13.99], [-1.69, 4.23, 13.99], [-0.85, 1.69, 13.99], [0.85, 8.47, 13.99], [-0.0, 10.16, 15.05], [2.54, 7.62, 15.05], [-0.85, 3.39, 16.1], [0.85, 6.77, 16.1], [-3.39, 4.23, 16.1], [3.39, 5.93, 16.1], [2.54, 7.62, 17.16], [-0.0, 10.16, 17.16], [1.69, 5.93, 18.22], [-1.69, 4.23, 18.22], [-0.85, 1.69, 18.22], [0.85, 8.47, 18.22], [2.54, 7.62, 19.27], [1.29, 7.33, 33.72], [-0.74, 6.32, 33.35], [1.29, 7.34, 31.58], [-0.74, 6.32, 30.15], [1.3, 7.34, 28.34], [-0.74, 6.32, 28.01], [1.3, 7.34, 26.17], [-0.74, 6.33, 25.83], [1.32, 7.35, 24.05], [-0.75, 6.28, 22.7], [1.13, 7.29, 20.88], [-0.71, 6.32, 20.59], [-0.74, 1.24, 33.72], [2.31, 5.3, 33.35], [-0.74, 1.24, 31.58], [2.31, 5.3, 30.15], [-0.74, 1.24, 28.34], [2.31, 5.31, 28.01], [-0.74, 1.24, 26.17], [2.31, 5.31, 25.83], [-0.72, 1.27, 24.01], [2.29, 5.31, 22.65], [-0.86, 1.01, 20.6], [2.25, 5.21, 20.56], [0.28, 4.28, 33.72], [-1.76, 3.27, 33.35], [0.28, 4.29, 31.58], [-1.76, 3.27, 30.15], [0.28, 4.29, 28.34], [-1.75, 3.28, 28.01], [0.28, 4.29, 26.17], [-1.75, 3.28, 25.83], [0.27, 4.24, 24.02], [-1.74, 3.27, 22.52], [0.27, 4.38, 20.64], [-1.88, 3.44, 20.34], [-1.76, 8.35, 33.72], [1.29, 2.25, 33.35], [-1.76, 8.35, 31.58], [1.29, 2.26, 30.15], [-1.75, 8.36, 28.34], [1.3, 2.26, 28.01], [-1.75, 8.36, 26.17], [1.3, 2.26, 25.83], [-1.78, 8.35, 24.05], [1.27, 2.26, 22.47], [-1.56, 8.4, 20.97], [1.31, 2.33, 20.14], [-2.77, 5.3, 33.72], [0.28, 9.37, 33.35], [-2.77, 5.3, 31.58], [0.27, 9.37, 30.15], [-2.77, 5.31, 28.34], [0.28, 9.37, 28.01], [-2.77, 5.31, 26.17], [0.28, 9.37, 25.83], [-2.77, 5.31, 24.02], [0.33, 9.4, 22.65], [-2.68, 5.39, 20.7], [0.37, 9.34, 20.52]], "relaxed_positions_A": [[0.0, 0.0, 6.6], [-0.85, 8.47, 7.65], [0.85, 1.69, 7.65], [1.69, 4.23, 7.65], [-1.69, 5.93, 7.65], [2.54, 2.54, 8.71], [0.0, 0.0, 8.71], [-3.39, 5.93, 9.77], [3.39, 4.23, 9.77], [-0.85, 6.77, 9.77], [0.85, 3.39, 9.77], [0.0, 5.08, 10.82], [2.54, 2.54, 10.82], [-0.85, 8.47, 11.88], [0.85, 1.69, 11.88], [1.69, 4.23, 11.88], [-1.69, 5.93, 11.88], [2.54, 2.54, 12.93], [0.0, 5.08, 12.93], [-3.39, 5.91, 13.99], [3.39, 4.24, 13.99], [-0.83, 6.77, 14.01], [0.84, 3.4, 13.98], [0.01, 5.1, 15.11], [2.55, 2.53, 14.96], [-0.88, 8.42, 16.16], [0.88, 1.71, 16.06], [1.74, 4.21, 16.08], [-1.69, 5.98, 16.16], [-2.58, 7.62, 17.32], [0.03, 5.12, 17.05], [-3.5, 5.9, 18.16], [3.43, 4.23, 18.26], [-0.83, 6.63, 18.51], [0.75, 3.49, 18.12], [-2.8, 7.61, 19.14], [0.0, 5.08, 6.6], [-0.85, 3.39, 7.65], [0.85, 6.77, 7.65], [-3.39, 4.23, 7.65], [3.39, 5.93, 7.65], [2.54, 7.62, 8.71], [0.0, 5.08, 8.71], [1.69, 5.93, 9.77], [-1.69, 4.23, 9.77], [-0.85, 1.69, 9.77], [0.85, 8.47, 9.77], [0.0, 10.16, 10.82], [2.54, 7.62, 10.82], [-0.85, 3.39, 11.88], [0.85, 6.77, 11.88], [-3.39, 4.23, 11.88], [3.39, 5.93, 11.88], [2.54, 7.62, 12.93], [0.0, 10.16, 12.93], [1.69, 5.93, 13.99], [-1.69, 4.25, 13.99], [-0.84, 1.68, 13.98], [0.83, 8.47, 14.0], [-0.01, 10.15, 15.1], [2.54, 7.63, 14.99], [-0.85, 3.38, 16.05], [0.89, 6.81, 16.16], [-3.38, 4.21, 16.13], [3.35, 5.94, 16.07], [2.59, 7.65, 17.24], [-0.02, 10.13, 17.05], [1.72, 5.94, 18.29], [-1.61, 4.29, 18.14], [-0.78, 1.64, 18.06], [0.92, 8.54, 18.37], [2.89, 7.7, 19.15], [1.47, 7.27, 33.8], [-0.57, 6.25, 33.43], [1.47, 7.27, 31.66], [-0.57, 6.25, 30.23], [1.47, 7.27, 28.42], [-0.56, 6.26, 28.09], [1.47, 7.27, 26.24], [-0.56, 6.26, 25.91], [1.48, 7.28, 24.1], [-0.59, 6.22, 22.68], [1.36, 7.26, 20.87], [-0.58, 6.25, 20.56], [-0.57, 1.17, 33.8], [2.48, 5.24, 33.43], [-0.57, 1.17, 31.66], [2.48, 5.24, 30.23], [-0.56, 1.18, 28.42], [2.49, 5.24, 28.09], [-0.56, 1.18, 26.24], [2.49, 5.24, 25.91], [-0.55, 1.2, 24.09], [2.48, 5.25, 22.71], [-0.71, 1.07, 20.63], [2.45, 5.23, 20.61], [0.45, 4.22, 33.8], [-1.58, 3.2, 33.43], [0.45, 4.22, 31.66], [-1.58, 3.2, 30.23], [0.45, 4.23, 28.42], [-1.58, 3.21, 28.09], [0.45, 4.22, 26.24], [-1.58, 3.21, 25.91], [0.45, 4.21, 24.09], [-1.56, 3.2, 22.61], [0.54, 4.33, 20.7], [-1.7, 3.19, 20.5], [-1.58, 8.28, 33.8], [1.47, 2.19, 33.43], [-1.58, 8.29, 31.66], [1.46, 2.19, 30.23], [-1.58, 8.29, 28.42], [1.47, 2.19, 28.09], [-1.58, 8.29, 26.24], [1.47, 2.19, 25.91], [-1.6, 8.28, 24.09], [1.47, 2.21, 22.59], [-1.42, 8.33, 20.87], [1.65, 2.28, 20.5], [-2.6, 5.23, 33.8], [0.45, 9.3, 33.43], [-2.6, 5.24, 31.66], [0.45, 9.3, 30.23], [-2.59, 5.24, 28.42], [0.45, 9.31, 28.09], [-2.59, 5.24, 26.24], [0.45, 9.31, 25.91], [-2.59, 5.24, 24.09], [0.48, 9.34, 22.69], [-2.63, 5.21, 20.73], [0.49, 9.32, 20.55]], "largest_force_eV_per_A": 0.072}, "run_times": ["structure search with the learned potential PET-MAD and D3 (132 atoms): 150 s on 16 vCPUs (Intel Xeon).", "r²SCAN+rVV10 relaxation of a slab in our DFT code, 5 runs (60 to 132 atoms): 47 to 1,386 s each on 16 vCPUs (AMD EPYC, Intel Xeon).", "r²SCAN+rVV10 single point of a slab in our DFT code, 2 runs (132 atoms): 334 to 501 s each on 60 vCPUs (Intel Xeon).", "r²SCAN+rVV10 single point of a slab in our DFT code, 3 runs (60 to 72 atoms): 114 to 504 s each on 16 vCPUs (AMD EPYC, Intel Xeon)."]}